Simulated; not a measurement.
{"formula": "Sr2Ca(BO3)2", "space_group": "C2/m", "property": "dielectric response", "method": {"name": "r²SCAN perturbation theory, at 0 K", "program": "dft", "known_error": "In our tests against measurements, in r²SCAN, electronic permittivities of main-group and closed-shell compounds were typically 4% too high (65 crystals), and static ones under 20 were 4% off (85, mostly measured at room temperature)."}, "notes": ["The indices and the reflectance, at normal incidence, hold well below the gap and above the vibrations, and the polarisability is by Clausius and Mossotti's relation. A single permittivity is a mean over directions, and the single index and the reflectance follow from the mean electronic permittivity. The principal indices are listed lowest first, and the birefringence is their spread.", "Tensors have x along a and y in the plane of a and b, and a Born tensor is that of the atom at its site's listed position, with a row for each direction of the field. An element's sites are numbered in the structure's order.", "The listed frequencies are harmonic, at Γ and transverse, with each degenerate set given once. Stability away from Γ wasn't calculated.", "The remaining notes are on the crystal's structure and ground state.", "The gap in r²SCAN is typically 20 to 30% too narrow, by our tests."], "values": {"static_permittivity": 11.5, "electronic_permittivity": 3.04, "ionic_permittivity": 8.47, "refractive_index": 1.74, "principal_refractive_indices": [1.693, 1.758, 1.776], "birefringence": 0.083, "reflectance_below_the_gap": 0.073, "electronic_polarisability_Å3_per_formula_unit": 13.3, "static_permittivity_tensor": [[10.2, 0, -0.4], [0, 13.9, 0], [-0.4, 0, 10.4]], "electronic_permittivity_tensor": [[3.13, 0, 0.08], [0, 3.09, 0], [0.08, 0, 2.89]], "born_charges_e": [{"site": "Sr", "mean": 2.49, "tensor": [[2.53, 0, 0.01], [0, 2.55, 0], [-0.03, 0, 2.41]]}, {"site": "Ca", "mean": 2.46, "tensor": [[2.63, 0, -0.1], [0, 2.3, 0], [0.05, 0, 2.44]]}, {"site": "B", "mean": 1.98, "tensor": [[2.36, 0, 0.79], [0, 2.66, 0], [0.78, 0, 0.93]]}, {"site": "O1", "mean": -1.86, "tensor": [[-2.43, 0, -0.59], [0, -1.59, 0], [-0.57, 0, -1.57]]}, {"site": "O2", "mean": -1.92, "tensor": [[-1.89, 0.33, -0.07], [0.29, -2.38, 0.11], [-0.1, 0.12, -1.49]]}], "infrared_active_frequencies_cm-1": [121, 144, 179, 189, 241, 246, 271, 327, 355, 570, 614, 728, 931, 1215, 1259], "permittivity_that_each_adds": [2.45, 2.08, 0.16, 1.02, 0.52, 0.29, 0.76, 0.43, 0.29, 0.0, 0.01, 0.08, 0.0, 0.2, 0.19], "other_optical_frequencies_cm-1": [110, 123, 138, 153, 190, 201, 256, 287, 326, 574, 600, 781, 939, 1198, 1264], "highest_polar_longitudinal_frequency_cm-1": 1377}, "structure": {"cell": {"a": 9.281, "b": 5.287, "c": 6.437, "beta": 119.08}, "sites": [["Sr", "4i", 0.2048, 0, 0.6831], ["Ca", "2a", 0, 0, 0], ["B", "4i", 0.4513, 0, 0.2524], ["O", "4i", 0.2827, 0, 0.1508], ["O", "8j", 0.0387, 0.2752, 0.2984]], "relaxed_in": "r²SCAN", "starting_structure": "a calculated one, made by putting other elements into a structure from the Materials Project or the Crystallography Open Database and relaxing it with the learned potential PET-OMat"}, "ground_state": {"method": "r²SCAN", "program": "dft", "energy_above_hull_meV_per_atom": 4, "magnetic_order": "none"}, "notes_on_the_results": {"notes": ["Of the 8.47 that the ions add to the mean permittivity, 2.45 comes from the vibration at 121 cm⁻¹ (kinetic energy 64% O and 29% Sr), 2.08 from that at 144 cm⁻¹ (46% O and 42% Sr) and 1.02 from that at 189 cm⁻¹ (47% Sr, 31% O and 16% Ca). The polar vibrations' mean frequency, weighted by what each adds and taken over inverse squares, is 160 cm⁻¹.", "The lowest optical vibration's kinetic energy is 84% Sr and 15% O, and the highest one's 74% B and 26% O.", "The structure's symmetry forbids piezoelectricity."]}, "run_times": {"this_property": ["r²SCAN DFPT Γ-point phonons, permittivity and Born charges with their ground state (11 atoms, 72 k-points, further k-points of its own for the field's response): 20 s on 16 vCPUs (AMD EPYC)."]}}